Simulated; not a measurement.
{"formula": "C14H14N6O", "space_group": "Cc", "property": "refractive index and optical absorption", "method": {"name": "r²SCAN+rVV10 by independent particles, moved to HSE06's gap, without excitons, local fields, phonons or spin–orbit coupling", "program": "dft", "known_error": "In our tests on three crystals of molecules or rare-gas atoms the refractive index was 6 to 9% too high, partly because their relaxed cells are denser than the measured ones."}, "notes": ["The onsets rest on HSE06's gap, which is too narrow in such crystals, and leave out excitons, which lower a real edge and so take back much of that error, or reverse it. In our two tests, that gap lay 0.3 and 0.4 eV above the measured edge of absorption.", "Coordinates of k are in the reciprocal axes of the conventional cell.", "The remaining notes are on the crystal's structure and ground state.", "In a crystal of molecules, the gap in r²SCAN+rVV10 was typically 35 to 45% narrower than by G₀W₀ in our tests."], "structure": {"cell": {"a": 13.181, "b": 12.17, "c": 8.372, "beta": 98.69}, "sites": [["C", "4a", 0, 0.0104, 0], ["C", "4a", 0.0383, 0.3301, 0.2901], ["C", "4a", 0.0652, 0.0362, 0.4391], ["C", "4a", 0.0609, 0.4431, 0.2867], ["C", "4a", 0.1244, 0.2797, 0.8722], ["C", "4a", 0.1275, 0.2618, 0.711], ["C", "4a", 0.1512, 0.4495, 0.224], ["C", "4a", 0.2325, 0.2603, 0.6973], ["C", "4a", 0.2619, 0.6932, 0.6148], ["C", "4a", 0.2688, 0.1003, 0.1401], ["C", "4a", 0.3058, 0.0307, 0.2649], ["C", "4a", 0.3528, 0.3862, 0.1342], ["C", "4a", 0.3556, 0.1, 0.3867], ["C", "4a", 0.4139, 0.4426, 0.5673], ["H", "4a", 0.0181, 0.5109, 0.325], ["H", "4a", 0.061, 0.2853, 0.9393], ["H", "4a", 0.0634, 0.2516, 0.6162], ["H", "4a", 0.1208, 0.0779, 0.3807], ["H", "4a", 0.1975, 0.4818, 0.6976], ["H", "4a", 0.2232, 0.0856, 0.0243], ["H", "4a", 0.2677, 0.2486, 0.59], ["H", "4a", 0.2982, 0.0575, 0.7668], ["H", "4a", 0.3755, 0.4028, 0.2626], ["H", "4a", 0.3875, 0.3669, 0.504], ["H", "4a", 0.3957, 0.0784, 0.5048], ["H", "4a", 0.4156, 0.3435, 0.0886], ["H", "4a", 0.4364, 0.423, 0.6954], ["H", "4a", 0.4734, 0.2103, 0.8302], ["O", "4a", 0.3276, 0.484, 0.0472], ["N", "4a", 0.1094, 0.2698, 0.2343], ["N", "4a", 0.1782, 0.3445, 0.1952], ["N", "4a", 0.2236, 0.2883, 0.9447], ["N", "4a", 0.2912, 0.2761, 0.8394], ["N", "4a", 0.2985, 0.2029, 0.1891], ["N", "4a", 0.3504, 0.2048, 0.3413]], "relaxed_in": "r²SCAN+rVV10", "starting_structure": "a measured one from the Crystallography Open Database"}, "values": {"refractive_index_at_long_wavelengths": 1.7, "electronic_permittivity": 2.9, "refractive_index_at_589_nm": 1.73, "refractive_index_at_589_nm_by_polarisation": {"at 39° from c": 1.7, "along b": 1.72, "at 31° from a": 1.77}, "birefringence_at_long_wavelengths": 0.064, "birefringence_at_589_nm": 0.069, "abbe_number": 36, "onset_of_direct_absorption_at_1_per_μm_eV": 5.84, "onset_above_band_gap_eV": 0.07, "onset_of_direct_absorption_at_10_per_μm_eV": 5.96, "direct_absorption_at_589_nm_per_μm": 0, "efficiency_of_an_ideal_solar_cell_0.5_μm_thick_by_direct_absorption_percent": 0.0}, "ground_state": {"method": "r²SCAN+rVV10", "program": "dft", "energy_above_hull_meV_per_atom": 360, "magnetic_order": "none"}, "notes_on_the_results": {"notes": ["Every transition is moved up by 0.91 eV, which makes the least direct gap 5.84 eV, as in HSE06. The band gap in HSE06 is 5.77 eV, and without phonons nothing is absorbed between the two.", "The transition across r²SCAN+rVV10's least direct gap, at the zone-boundary point k = (0.5, 0.5, 0), is weak: its Kane energy 2|p|²/m is 0.09 eV, as a mean over polarisations. The first transition at that point whose mean Kane energy is 1 eV or more lies 0.45 eV higher.", "The polarisations' onsets lie close together: their spread, from where one reaches 1 per μm to where all do, is 0.04 eV.", "Up to 13 eV, the mean ε₂, smoothed by 0.1 eV, has peaks of 4.0 at 6.4 eV and 3.6 at 7.7 eV.", "The remaining notes are on the crystal's structure and ground state.", "Its volume ends 5% smaller than in the measured structure from which it began. The calculation leaves out thermal and zero-point expansion."]}, "run_times": {"this_property": ["HSE06 single point with band energies (70 atoms, 12 k-points, bands at 3 k-points): 49 s on 32 vCPUs (Intel Xeon).", "r²SCAN+rVV10 single point with independent-particle optics (70 atoms, 30 k-points, 15-point k-mesh for the optics, 270 bands, k·p interpolation between the k-points): 60 s on 16 vCPUs (Intel Xeon).", "r²SCAN+rVV10 single point with independent-particle optics (70 atoms, 30 k-points, 1 k-point for the optics, 112 empty bands): 64 s on 16 vCPUs (Intel Xeon).", "Together these used 59 vCPU-minutes."]}}